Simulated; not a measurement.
{"fragment": "Ru(tmm)(CO)3", "formula": "RuC7H6O3", "abbreviations": {"tmm": "trimethylenemethane, C4H6"}, "face": "Ru(0001)", "about": "Part of a network of reactions for the thermal atomic layer deposition of Ru on itself. The slab was cut from the crystal at rev-vdW-DF2's lattice (a = 2.711, c = 4.276 Å), and is 6.4 Å thick, with its lowest 50% of atoms held. In rev-vdW-DF2's tests of this slab with Cl, CO and an adatom, a finer k-mesh than the energies' moved an energy of adsorption by up to 0.01 eV (0.5%), a wider cell (where the site was the same) by 0.01 eV (0.6%), and more held layers by 0.07 eV (3.3%), where the percentages are of those energies' mean size.", "method": "Plane-wave PAW DFT. rev-vdW-DF2 made the structures and vibrations, from starts that learned potentials proposed, and r²SCAN+rVV10, optB88-vdW and RPBE are single points on those structures. optB88-vdW is close kin to rev-vdW-DF2, so their agreement shows little, and RPBE has no dispersion, so it binds large fragments too weakly. A star marks what is adsorbed. Each fragment is alone in its cell on a clean face, where a film that grows is crowded and rough. Energies are electronic, with no zero-point energy unless they say so. The slab is Ru100, with its lowest 50 atoms held, in a cell of 1.59 nm² by 25 Å, with a dipole correction. Its k-mesh is 2×2 shifted for structures and 3×3 shifted for energies, which are extrapolated from a Gaussian smearing of 0.2 eV. Each energy had a search for lower electronic states. rev-vdW-DF2's also tested for a magnet, and the other methods have spin only where it found one. Free molecules and solids were relaxed in rev-vdW-DF2 too, in cells and meshes of their own, and each method has one cutoff for them and the slab. Atoms count as bonded within 1.22 times the sum of their covalent radii plus 0.1 Å, and hollows of different stacking aren't told apart. Wavenumbers are with the slab held still, so by the reduced mass the stretch of a bond to one of its atoms is too low, by up to about half where that atom is much the lighter.", "search": "The learned potential PET-MAD relaxed 64 starts, which were made by bringing the free molecule down onto the face, and as that could put its centre on the slab, 48 more that were docked. It then tried 32 changes to the lowest. Another learned potential relaxed 96 more starts. DFT relaxed 5 of the proposed structures.", "known_errors": ["Against 9 binding energies of H, O and small molecules on Ru, Rh and Ir, derived from measurements, the mean absolute error was 0.33 eV (29% of the mean size) in rev-vdW-DF2, 0.49 (43%) in r²SCAN+rVV10, 0.33 (29%) in optB88-vdW and 0.29 (25%) in RPBE. In rev-vdW-DF2, all of them were too strong. RPBE's error is mostly that of NH₃ and two alkanes, which it binds too weakly or not at all. In rev-vdW-DF2, 7 differences between them of over 0.2 eV (0.61 on average) were 25% off, and 100% had the right sign. So rev-vdW-DF2 missed our pass mark (0.2 eV and 25%, with differences under 50% off and 85% right in sign). Trends between faces are barely tested. No measured case had a halogen, a precursor or a large ligand, or was on Mo or a compound.", "In all 26 whole reactions that were checked against tabulated enthalpies (of metal halides, carbonyls and RuO₄), all four methods put the way from the gaseous precursor to the film too far uphill, by a mean 1.6 to 1.9 eV a molecule (47% to 57% of the mean size). Their spread doesn't show this error, and how it's shared among the steps is unknown.", "A random 75 early fragments were searched again, about three times as hard and from another seed. In rev-vdW-DF2 that found a state over 0.1 eV lower (3% of a mean formation energy) in 6 of them, by at most 0.8 eV. The larger ones among them had had about 50 to 65 starts on PET-MAD, where later ones have 112."], "adsorption_energy_eV": {"reaction": "Ru(tmm)(CO)3(g) → Ru(tmm)(CO)3*", "rev-vdW-DF2": -3.4, "r²SCAN+rVV10": -4.0, "optB88-vdW": -3.22, "RPBE": -1.07, "range": "2.93 eV, 100% of their mean size (0.78 eV without RPBE)", "signs": "agree"}, "formation_energy_eV": {"reaction": "Ru(solid) + 7 CH4(g) + 3 H2O(g) → Ru(tmm)(CO)3* + 14 H2(g)", "rev-vdW-DF2": 6.87, "r²SCAN+rVV10": 7.54, "optB88-vdW": 6.72, "RPBE": 9.73, "range": "3.01 eV, 39% of their mean size (0.82 eV without RPBE)", "signs": "agree"}, "desorption": {"about": "Whole, by detailed balance with an ideal gas, assuming that every collision sticks with no barrier, on 15 sites a nm². It may react sooner. The adsorbate's atoms vibrate harmonically on a rigid slab, with imaginary modes and those under 50 cm⁻¹ raised to that, which understates the entropy of what is loosely bound.", "°C": [200, 300, 400], "rev-vdW-DF2_zero_point_change_on_adsorbing_eV": -0.12, "free_energy_of_adsorption_at_10_Pa_eV": {"rev-vdW-DF2": [-2.07, -1.78, -1.49], "r²SCAN+rVV10": [-2.67, -2.37, -2.08], "optB88-vdW": [-1.89, -1.59, -1.3], "RPBE": [0.26, 0.55, 0.84]}, "log10_rate_constant_per_s": {"rev-vdW-DF2": [-18.3, -12.0, -7.5], "r²SCAN+rVV10": [-24.7, -17.2, -12.0], "optB88-vdW": [-16.4, -10.3, -6.1], "RPBE": [6.5, 8.5, 9.9], "range": [31.2, 25.7, 21.9], "range_without_RPBE": [8.3, 6.9, 5.9]}}, "in_rev-vdW-DF2": {"bonded": "Ru to 3 Ru; C to 3 Ru; H to 1 Ru; C to 1 Ru (×2)", "bonds_to_the_slab_Å": {"Ru1–Ru(s)": [2.68, 2.74, 2.82], "C6–Ru(s)": [2.18, 2.34, 2.42], "H7–Ru(s)": [1.97], "C12–Ru(s)": [1.96], "C16–Ru(s)": [1.97]}, "own_bonds_Å": {"Ru1–C2": 2.22, "Ru1–C5": 2.21, "C2–C5": 1.44, "C5–C6": 1.49, "C6–H7": 1.16, "C6–H8": 1.15, "Ru1–C9": 2.23, "C5–C9": 1.43, "Ru1–C12": 2.11, "C12–O13": 1.21, "Ru1–C14": 1.9, "C14–O15": 1.15, "Ru1–C16": 2.18, "C16–O17": 1.19}, "bader_charge_e": -0.79, "bader_charges_e": {"Ru1": 0.62, "C2": -0.13, "C5": -0.05, "C6": -0.29, "C9": -0.12, "C12": 0.62, "O13": -1.11, "C14": 0.98, "O15": -1.1, "C16": 0.72, "O17": -1.11}, "work_function_eV": {"clean": 5.29, "with_it": 5.02}, "d_band_centre_of_the_bonded_atoms_when_clean_eV": -1.46, "largest_move_of_a_slab_atom_Å": 0.13, "wavenumbers_cm-1": "44 59 61 69 83 97 120 151 180 192 212 218 272 336 353 357 374 379 407 417 431 460 462 485 508 544 608 666 751 786 829 906 937 950 994 1149 1180 1227 1308 1340 1433 1447 1588 1750 2004 2371 2473 2987 3016 3098 3111", "poses_and_their_eV_above_it_on_the_structures_mesh": [["Ru to 3 Ru; C to 3 Ru; H to 1 Ru; C to 1 Ru (×2)", 0.0], ["Ru to 3 Ru; C to 3 Ru; C to 1 Ru (×2)", 0.06], ["Ru to 3 Ru; C to 3 Ru; H to 1 Ru (×2); C to 1 Ru; O to 1 Ru (×2); C to 2 Ru", 0.07]], "structure_Å": "Ru1 0.00 0.00 2.30; C2 1.27 1.54 3.27; H3 1.38 1.29 4.33; H4 2.20 1.81 2.76; C5 0.05 2.15 2.84; C6 -0.02 3.17 1.76; H7 0.88 3.88 1.93; H8 -0.94 3.83 1.97; C9 -1.13 1.58 3.41; H10 -1.13 1.31 4.47; H11 -2.11 1.87 3.01; C12 1.52 -1.39 1.84; O13 2.19 -2.27 2.34; C14 -0.02 -1.02 3.91; O15 -0.02 -1.64 4.88; C16 -2.00 -0.81 2.02; O17 -2.85 -1.09 2.79; Ru(s) -1.50 -0.68 0.12; Ru(s) 1.30 -0.63 0.04; Ru(s) -0.08 1.76 0.10; Ru(s) 1.29 4.03 0.01; Ru(s) -1.46 4.04 0.02"}, "doubts": ["Some of these results are doubtful; see the notes after them."], "notes_on_the_results": {"doubts": ["In DFT 1 of its 5 starts didn't stay whole, and the lowest of those became Ru(tmm)(CO)2* + CO*, so this minimum may be a high and short-lived one, whose energy is no guide to how strongly the face binds it."]}, "run_times": ["a search for a fragment's poses with the learned potential PET-MAD (117 atoms): 906 s on 16 vCPUs (AMD EPYC).", "relaxations with a learned potential, and not DFT (117 atoms): 23 s on one shared H100.", "rev-vdW-DF2 relaxation of a slab, 6 runs (100 to 117 atoms): 82 to 772 s each on 16 vCPUs (AMD EPYC).", "rev-vdW-DF2 single point on a slab, with a search for lower electronic states, 3 runs (100 to 117 atoms): 47 to 779 s each on 16 vCPUs (AMD EPYC).", "r²SCAN+rVV10 single point on a slab, with a search for lower electronic states, 2 runs (100 to 117 atoms): 266 to 428 s each on 16 vCPUs (AMD EPYC).", "optB88-vdW single point on a slab, with a search for lower electronic states, 2 runs (100 to 117 atoms): 78 to 96 s each on 16 vCPUs (AMD EPYC).", "RPBE single point on a slab, with a search for lower electronic states, 2 runs (100 to 117 atoms): 54 to 82 s each on 16 vCPUs (AMD EPYC).", "rev-vdW-DF2 force constants of an adsorbate by finite differences in the DFT code, 3 runs (117 atoms): 852 to 1,285 s each on 16 vCPUs (AMD EPYC)."]}